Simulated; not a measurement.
{"formula": "FeCo4Ni4", "space_group": "I4/mmm", "property": "magnetic ground state among collinear orders", "method": {"name": "r²SCAN", "program": "dft", "known_error": "On metals of V to Ni other than oxides and halides in our tests, it told rightly whether a magnet has a net moment or is an antiferromagnet in 82 of 96, made strong magnets' net moments 14% too large on average, and gave moments to 13 of 22 that have no magnetic order. Its competing phases and elements may have used any of our builds. Put on one zero, their energies agreed within 0.13 meV per atom in nine of ten, but about one magnetic run in fifty ended in another state."}, "notes": ["The moments are spins alone, and a site's is that within a sphere whose radius is about 0.4 of its atom's shortest bond.", "Moments that are too large can reverse the polarisation's sign, as they do in iron.", "r²SCAN puts the magnetic metals Cr, Fe and Co too low in energy beside many of their compounds, so one that has been made can seem unstable, most of all where that element is among its competing phases.", "In our tests r²SCAN made most magnetic metals' net moments too large, a few by over half. A weak moment can be several times too large, and even a large one may not be real."], "caution": "Some of these results are doubtful; see the notes after them.", "values": {"magnetic_order": "ferromagnetic", "kind_of_order_is_decided_in_this_method": true, "net_moment_μB_per_formula_unit": 12.77, "magnetisation_T": 1.54, "site_moments_μB": {"Fe": 2.97, "Co": 1.95, "Ni": 0.71}, "spin_polarisation_at_fermi_level_percent": -73, "list_of_orders": [{"order": "parallel spins", "energy_meV_per_magnetic_atom": 0}, {"order": "spins opposed in all of the Co–Co pairs at 2.45 Å, none at 2.49 Å, none of the Co–Fe pairs at 2.50 Å and all at 3.46 Å", "energy_meV_per_magnetic_atom": 140}, {"order": "spins opposed in half of the Co–Co pairs at 2.45 Å, none at 2.49 Å, half of the Co–Fe pairs at 2.50 Å and none at 3.46 Å", "energy_meV_per_magnetic_atom": 150}, {"order": "Co opposed to Fe (spins opposed in none of the Co–Co pairs at 2.45 Å, none at 2.49 Å, all of the Co–Fe pairs at 2.50 Å and all at 3.46 Å)", "energy_meV_per_magnetic_atom": 152}]}, "structure": {"cell": {"a": 7.382, "c": 3.543}, "sites": [["Fe", "2a", 0, 0, 0], ["Co", "8h", 0.3311, 0.3311, 0], ["Ni", "8i", 0.3342, 0, 0]], "relaxed_in": "r²SCAN", "starting_structure": "a calculated one from the Alexandria database"}, "ground_state": {"method": "r²SCAN", "program": "dft", "energy_above_hull_meV_per_atom": 51}, "notes_on_the_results": {"notes": ["By their coarse meshes of k-points, the list's energies can be several meV off.", "The polarisation is averaged over about 0.1 eV, and is negative since it favours the minority spin.", "This is the lowest state found from 12 collinear starts. The list's distances and energies, per Fe or Co or Ni atom, are from rougher runs with fewer k-points, on the structure relaxed from parallel spins. With the two compared states relaxed and with the full k-points, the best other state lies 123 meV per Fe or Co or Ni atom higher. The list leaves out further states, from +172 up."]}}